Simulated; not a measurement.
{"formula": "CdSnSbP", "space_group": "Cc", "property": "point defect", "of": {"defect": "interstitial H"}, "method": {"name": "r²SCAN+rVV10 supercell at one k-point, searched from several starting structures in PBEsol, corrected for its size, and set against HSE06's band edges", "program": "VASP 6.6.1, with our DFT code for the band edges and the permittivity, and pydefect 0.10.1 for the correction", "known_error": "Hydrogen's levels were 0.07 eV from measured ones on average in eight semiconductors; formation energies were 0.5 eV off for Schottky and Frenkel pairs, nearly all in halides, and a like calculation of neutral oxygen vacancies was 0.8 eV off."}, "notes": ["Charges from +1 to −1 were calculated, in a supercell of 48 atoms whose images lie 11.5 Å apart. There, at one mean-value k-point, away from Γ, VASP relaxed eleven defect structures with PBEsol, and then, with r²SCAN+rVV10, the best at each charge that the defect held. A relaxation stops, often at its first step in the second functional, once it is predicted to gain under 4 meV more in the first or 8 meV in the second, and that gain is counted. One that runs out of steps may have up to 50 meV left. The size correction (after Kumagai and Oba) uses a static permittivity of 13.7 to 14.7 by axis, from our DFT code's perturbation theory with r²SCAN. That functional gives this crystal a direct gap of only 0.31 eV, so the permittivity is a rough one, from a coarse k-mesh that avoids the points of high symmetry.", "H₂ is taken as no richer than at 1000 K and 1 bar, and all else is at 0 K."], "caution": "Some of these results are doubtful; see the notes after them.", "values": {"host_band_gap_eV": 0.59, "stable_charges": [1, 0], "transition_levels": [{"charges": "+1/0", "above_valence_band_eV": 0.58, "below_conduction_band_eV": 0.01, "kind": "shallow donor"}], "formation_energy_with_fermi_level_at_valence_band_top_eV": {"+1": 0.94, "0": 1.52, "-1": 2.35}, "formation_energy_with_fermi_level_in_mid_gap_eV": 1.23, "growth_for_these_energies": {"favours_the_defect": "most", "chemical_potentials_from_elements_at_0_K_eV": {"H": -0.71}, "in_equilibrium_with": ["H₂ gas at 1000 K and 1 bar"]}}, "structure": {"cell": {"a": 8.801, "b": 8.81, "c": 7.432, "beta": 125.24}, "sites": [["Cd", "4a", 0, 0.1485, 0], ["Sn", "4a", 0.0355, 0.3877, 0.5012], ["Sb", "4a", 0.1457, 0.121, 0.7504], ["P", "4a", 0.1446, 0.3806, 0.251]], "relaxed_in": "r²SCAN+rVV10", "starting_structure": "a calculated one from the Open Quantum Materials Database"}, "ground_state": {"method": "r²SCAN+rVV10", "program": "our DFT code", "energy_above_hull_meV_per_atom": 20, "magnetic_order": "none"}, "notes_on_the_results": {"notes": ["Aligned by the mean electrostatic potential, HSE06's valence-band top lies 0.17 eV below r²SCAN+rVV10's, and its conduction-band bottom 0.14 eV above r²SCAN+rVV10's, whose gap is 0.29 eV with the supercell's settings. These values leave out spin–orbit coupling, which narrows the ground state's gap by 0.07 eV. Unless it is said below, a deep level stays put while those edges move, so its depth changes by that edge's shift.", "The level (+1/0) is shallow: no deeper state of its electron was found by a search that began in PBEsol, and a hydrogen-like model with a calculated band mass of 0.066 free-electron masses binds it by under 0.01 eV. No negative state was found to be stable in the gap (though the crossing (+1/−1) lies only 0.12 eV inside the conduction band).", "At a charge of +1, it has 1 P at 1.43 Å, and one Cd atom has moved 0.8 Å away from it.", "At a charge of −1 it or the atoms near it can rearrange, but the best such structure that was found misses being stable by 0.24 eV where it comes nearest: it has 1 Sn at 1.76 Å.", "Only its likeliest places were calculated, so a lower one may have been missed. With so narrow a gap in r²SCAN the bands are far from parabolic, so the band mass is rough, and so is a shallow level's depth. Only the nearest neighbours are listed, so longer bonds may be left out.", "The remaining notes are on the crystal's structure and ground state.", "In r²SCAN+rVV10, a gap as narrow as this crystal's is often half the real one, or less."]}, "run_times": {"this_property": ["Our DFT code, r²SCAN single point, 2 runs (8 atoms): 9 s (36 k-points) and 16 s (180 k-points) on 4 vCPUs (Intel Xeon 6975P-C).", "Our DFT code, r²SCAN single point with band energies, 5 runs (8 atoms): from 8 s (100 k-points, bands at 1 k-point) to 52 s (100 k-points, bands at 177 k-points) on 4 vCPUs, summing to 1.8 min.", "Our DFT code, HSE06 single point with band energies (8 atoms, 75 k-points, bands at 4 k-points): 2.3 min on 16 vCPUs (AMD EPYC).", "Our DFT code, r²SCAN DFPT permittivity and Born charges with their ground state (8 atoms, 32 k-points): 2.9 min on 4 vCPUs (AMD EPYC 9R45).", "Our DFT code, r²SCAN DFPT Γ-point phonons with their ground state (8 atoms, 32 k-points): 21 min on 4 vCPUs (AMD EPYC 9R45).", "pydefect, finite-size charge corrections, 16 runs: 2 to 4 s each on 4 vCPUs (AMD EPYC), summing to 44 s.", "Its runs, timed or not, include those on the perfect crystal, and any on an element, but not those behind its hull of competing phases."]}}